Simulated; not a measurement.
{"formula": "NaF", "space_group": "Fm-3m", "property": "sound speeds, the Debye temperature, and rough estimates of the thermal conductivity", "method": {"name": "Christoffel's equation for sound, starting from the crystal as relaxed in optB86b-vdW", "program": "VASP 6.6.1", "run_in": "optB86b-vdW", "by_quantity": ["Debye temperature, longitudinal speed of sound, transverse speed of sound: optB86b-vdW, from the elastic constants"], "in_general": "The elastic constants, from strained cells in the ground state's own method, give the speeds and the Debye temperature. Cahill's model gives the conductivity of a glass, and Slack's formula a rough one for the crystal, with no scattering calculated and the anharmonicity guessed from Poisson's ratio. In our test on 51 measured crystals, with r²SCAN's elastic constants, Slack's was typically off by a factor of 2.6, either way. The ground state's own program gives the stresses. Our own scripts fit the elastic constants to them, and apply the published formulas."}, "structure": {"cell": {"a": 4.65}, "sites": [["Na", "4a", 0, 0, 0], ["F", "4b", 0.5, 0.5, 0.5]], "relaxed_in": "optB86b-vdW", "starting_structure": "a measured one from the Crystallography Open Database"}, "values": {"longitudinal_sound_speed_of_a_polycrystal_in_km/s": 5.75, "shear_sound_speed_of_a_polycrystal_in_km/s": 3.44, "Debye_mean_of_the_sound_speeds_in_km/s": 3.79, "highest_sound_speed_in_any_direction_in_km/s": 6.17, "lowest_sound_speed_in_any_direction_in_km/s": 3.14, "acoustic_impedance_of_a_polycrystal_in_MRayl": 16.0, "Debye_temperature_from_the_elastic_constants_in_K": 485, "least_lattice_thermal_conductivity_at_300_K_by_Cahill's_model_in_W/(m_K)": 1.12, "lattice_thermal_conductivity_at_300_K_by_Slack's_formula_in_W/(m_K)": 20.2}, "notes_on_the_results": {"notes": ["Sound, from the elastic constants by VASP's optB86b-vdW: in a polycrystal 5.75 km/s lengthwise and 3.44 in shear, from a bulk modulus of 48.0 GPa, a shear modulus of 32.8 GPa and a density of 2.77 g/cm³. Its acoustic impedance is 16.0 MRayl.", "The three waves' speeds in km/s are 6.17, 3.14 and 3.14 along a. Over all directions they range from 3.14 to 6.17.", "Debye temperature: 485 K, from a mean speed of 3.79 km/s, which is over the single crystal's directions and weights the slowest waves most.", "Cahill's model gives 1.12 W/(m K) at 300 K for the conductivity that its lattice would have as a glass, which is roughly the least that it could have.", "Slack's formula gives 20 W/(m K) at 300 K, for 2 atoms in the primitive cell and a Grüneisen parameter of 1.37, which is only guessed from Poisson's ratio, 0.22. No scattering of phonons was calculated."]}, "run_times": {"this_calculation": ["The learned potential PET-OMat, finite-difference Hessian to precondition DFT's relaxation, 2 runs (2 atoms): 1 s each on 4 vCPUs (AMD EPYC).", "VASP, optB86b-vdW relaxation in a fixed cell for the elastic constants, 2 runs (2 atoms, 9×9×9 k-mesh, 1 step): 14 to 15 s each on 16 vCPUs (AMD EPYC).", "Together these used 7.9 vCPU-minutes."]}}